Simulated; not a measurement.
{"formula": "C13H14ClN3O2", "space_group": "P2_1", "property": "electric field gradients and quadrupole couplings", "method": {"name": "r²SCAN+rVV10", "program": "dft", "known_error": "In our tests on 74 crystals, 83 quadrupole couplings of various elements lay typically 10% from the measured ones, and within 25% four times in five, though small ones can be far off."}, "notes": ["The gradients are for atoms at rest. Vzz is the tensor's principal value of largest size. A coupling is the size of eQVzz/h, for the isotope's tabulated quadrupole moment Q (Stone, IAEA, INDC(NDS)-0833, 2021). A site's number counts its element's sites in the structure's order.", "Our tests had no ²H, and no ¹⁴N in a molecule. Where water or a CH₃, NH₃ or NH₄ group turns, a measured coupling is an average, and can be far smaller.", "The remaining notes are on the crystal's structure and ground state.", "In a crystal of molecules, the gap in r²SCAN+rVV10 was typically 35 to 45% narrower than by G₀W₀ in our tests."], "caution": "Some of these results are doubtful; see the notes after them.", "structure": {"cell": {"a": 4.733, "b": 13.497, "c": 10.052, "beta": 98.21}, "sites": [["C", "2a", 0.0089, 0, 0.3859], ["C", "2a", 0.0213, 0.7499, 0.8958], ["C", "2a", 0.0359, 0.8531, 0.8322], ["C", "2a", 0.0547, 0.8305, 0.127], ["C", "2a", 0.0929, 0.3401, 0.7471], ["C", "2a", 0.0805, 0.9022, 0.3589], ["C", "2a", 0.0982, 0.2583, 0.9745], ["C", "2a", 0.0908, 0.932, 0.0604], ["C", "2a", 0.1688, 0.0544, 0.4885], ["C", "2a", 0.2136, 0.9232, 0.9289], ["C", "2a", 0.3197, 0.8605, 0.4346], ["C", "2a", 0.4051, 0.0094, 0.5614], ["C", "2a", 0.4849, 0.9132, 0.5355], ["H", "2a", 0.1181, 0.4685, 0.9583], ["H", "2a", 0.1099, 0.1983, 0.17], ["H", "2a", 0.1117, 0.1296, 0.5119], ["H", "2a", 0.1241, 0.8466, 0.7378], ["H", "2a", 0.1806, 0.3827, 0.1921], ["H", "2a", 0.2383, 0.7201, 0.9189], ["H", "2a", 0.242, 0.2073, 0.7574], ["H", "2a", 0.2271, 0.9788, 0.1317], ["H", "2a", 0.2235, 0.9966, 0.8837], ["H", "2a", 0.2686, 0.7985, 0.1565], ["H", "2a", 0.3015, 0.3755, 0.7766], ["H", "2a", 0.3778, 0.785, 0.4141], ["H", "2a", 0.3275, 0.3802, 0.4078], ["H", "2a", 0.4332, 0.8955, 0.949], ["O", "2a", 0.1287, 0.246, 0.6878], ["O", "2a", 0.3076, 0.211, 0.9528], ["N", "2a", 0.2321, 0.5397, 0.6959], ["N", "2a", 0.3182, 0.6225, 0.6722], ["N", "2a", 0.425, 0.6971, 0.6641], ["Cl", "2a", 0.3851, 0.5763, 0.3131]], "relaxed_in": "r²SCAN+rVV10", "starting_structure": "a measured one from the Crystallography Open Database"}, "values": {"sites": {"C1": {"Vzz_1e21_V_per_m2": -3.02, "asymmetry": 0.35}, "C2": {"Vzz_1e21_V_per_m2": -0.79, "asymmetry": 0.35}, "C3": {"Vzz_1e21_V_per_m2": 0.99, "asymmetry": 0.55}, "C4": {"Vzz_1e21_V_per_m2": 0.4, "asymmetry": 0.8}, "C5": {"Vzz_1e21_V_per_m2": 3.09, "asymmetry": 0.3}, "C6": {"Vzz_1e21_V_per_m2": 2.12, "asymmetry": 0.38}, "C7": {"Vzz_1e21_V_per_m2": 5.77, "asymmetry": 0.22}, "C8": {"Vzz_1e21_V_per_m2": 1.06, "asymmetry": 0.45}, "C9": {"Vzz_1e21_V_per_m2": 1.82, "asymmetry": 0.38}, "C10": {"Vzz_1e21_V_per_m2": -0.59, "asymmetry": 0.5}, "C11": {"Vzz_1e21_V_per_m2": 3.15, "asymmetry": 0.09}, "C12": {"Vzz_1e21_V_per_m2": -3.54, "asymmetry": 0.73}, "C13": {"Vzz_1e21_V_per_m2": 2.37, "asymmetry": 0.3}, "H1": {"Vzz_1e21_V_per_m2": 2.69, "asymmetry": 0.03, "isotope": "2H", "quadrupole_coupling_size_MHz": 0.186, "highest_NQR_line_MHz": 0.14}, "H2": {"Vzz_1e21_V_per_m2": 2.78, "asymmetry": 0.02, "isotope": "2H", "quadrupole_coupling_size_MHz": 0.192, "highest_NQR_line_MHz": 0.145}, "H3": {"Vzz_1e21_V_per_m2": 2.74, "asymmetry": 0.1, "isotope": "2H", "quadrupole_coupling_size_MHz": 0.19, "highest_NQR_line_MHz": 0.147}, "H4": {"Vzz_1e21_V_per_m2": 2.72, "asymmetry": 0.02, "isotope": "2H", "quadrupole_coupling_size_MHz": 0.188, "highest_NQR_line_MHz": 0.142}, "H5": {"Vzz_1e21_V_per_m2": 2.71, "asymmetry": 0.0, "isotope": "2H", "quadrupole_coupling_size_MHz": 0.187, "highest_NQR_line_MHz": 0.14}, "H6": {"Vzz_1e21_V_per_m2": 2.61, "asymmetry": 0.01, "isotope": "2H", "quadrupole_coupling_size_MHz": 0.18, "highest_NQR_line_MHz": 0.136}, "H7": {"Vzz_1e21_V_per_m2": 3.89, "asymmetry": 0.13, "isotope": "2H", "quadrupole_coupling_size_MHz": 0.269, "highest_NQR_line_MHz": 0.21}, "H8": {"Vzz_1e21_V_per_m2": 2.73, "asymmetry": 0.02, "isotope": "2H", "quadrupole_coupling_size_MHz": 0.188, "highest_NQR_line_MHz": 0.142}, "H9": {"Vzz_1e21_V_per_m2": 2.74, "asymmetry": 0.02, "isotope": "2H", "quadrupole_coupling_size_MHz": 0.19, "highest_NQR_line_MHz": 0.143}, "H10": {"Vzz_1e21_V_per_m2": 2.59, "asymmetry": 0.02, "isotope": "2H", "quadrupole_coupling_size_MHz": 0.179, "highest_NQR_line_MHz": 0.135}, "H11": {"Vzz_1e21_V_per_m2": 2.57, "asymmetry": 0.04, "isotope": "2H", "quadrupole_coupling_size_MHz": 0.177, "highest_NQR_line_MHz": 0.135}, "H12": {"Vzz_1e21_V_per_m2": 2.83, "asymmetry": 0.06, "isotope": "2H", "quadrupole_coupling_size_MHz": 0.195, "highest_NQR_line_MHz": 0.149}, "H13": {"Vzz_1e21_V_per_m2": 2.93, "asymmetry": 0.07, "isotope": "2H", "quadrupole_coupling_size_MHz": 0.202, "highest_NQR_line_MHz": 0.155}, "H14": {"Vzz_1e21_V_per_m2": 2.75, "asymmetry": 0.02, "isotope": "2H", "quadrupole_coupling_size_MHz": 0.19, "highest_NQR_line_MHz": 0.144}, "O1": {"Vzz_1e21_V_per_m2": -17.2, "asymmetry": 0.88, "isotope": "17O", "quadrupole_coupling_size_MHz": 10.6, "highest_NQR_line_MHz": 2.86}, "O2": {"Vzz_1e21_V_per_m2": -17.7, "asymmetry": 0.28, "isotope": "17O", "quadrupole_coupling_size_MHz": 11.0, "highest_NQR_line_MHz": 3.24}, "N1": {"Vzz_1e21_V_per_m2": 10.0, "asymmetry": 0.18, "isotope": "14N", "quadrupole_coupling_size_MHz": 4.94, "highest_NQR_line_MHz": 3.93}, "N2": {"Vzz_1e21_V_per_m2": 1.78, "asymmetry": 0.43, "isotope": "14N", "quadrupole_coupling_size_MHz": 0.878, "highest_NQR_line_MHz": 0.753}, "N3": {"Vzz_1e21_V_per_m2": 4.54, "asymmetry": 0.27, "isotope": "14N", "quadrupole_coupling_size_MHz": 2.24, "highest_NQR_line_MHz": 1.84}, "Cl": {"Vzz_1e21_V_per_m2": 34.9, "asymmetry": 0.11, "Vzz_axis": "towards a neighbouring C", "isotope": "35Cl", "quadrupole_coupling_size_MHz": 68.9, "highest_NQR_line_MHz": 34.5}}}, "ground_state": {"method": "r²SCAN+rVV10", "program": "dft", "energy_above_hull_meV_per_atom": 301, "magnetic_order": "none"}, "notes_on_the_results": {"notes": ["Among the atoms of Cl, Vzz lies along 2 different directions.", "By Löwdin's projections, Cl's p orbital along the axis of Vzz holds 1.28 electrons, and the two across it 1.93 each on average. These counts move charge from anions to cations, so they compare only between sites with like neighbours, and to about 0.03 electron. In our tests such counts followed large changes of a gradient, but not always those of about 10%.", "Where the asymmetry is near 1, Vzz's sign and axis say little.", "The remaining notes are on the crystal's structure and ground state.", "Its volume ends 8% smaller than in the measured structure from which it began. The calculation leaves out thermal and zero-point expansion."]}, "run_times": {"this_property": ["r²SCAN+rVV10 single point with electric field gradients (66 atoms, 64 k-points): 41 s on 16 vCPUs (Intel Xeon).", "r²SCAN+rVV10 single point (66 atoms, 64 k-points): 65 s on 16 vCPUs (Intel Xeon).", "Together these used 28 vCPU-minutes."]}}